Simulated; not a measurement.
{"material": "Se in Ag", "family": "solutes and stacking faults in silver and gold", "design": {"metal": "Ag", "solute": "Se"}, "subject": "A solute's effect on the intrinsic stacking fault of an fcc metal", "method": "The DFT code: r²SCAN with PAW at 420 eV and Gaussian smearing of 0.2 eV, extrapolated to none. Periodic stacks of six close-packed layers of four atoms, with and without an intrinsic fault, have their atoms relaxed in a fixed cell, on a mesh of 15×15×5 k-points, or 17×17×6 in Cu. A solute's volume comes from the stress in a cube of 108 atoms, which the learned potential PET-OMat relaxes first. It has 6×6×6 k-points, or 3×3×3 where a solute off centre leaves too little symmetry, which moved three solutes' volumes by 0.3 to 0.8 Å³. Solutes from Ti to Co, Nb to Ru and Ta to Os are given a starting spin. If PET-OMat finds that a rattle lowers any stack with the solute, all four start from its rattled minima. Those stacks, and the ones with spin in Ag or Au, have 11×11×4 k-points, or 13×13×5 in Cu.", "check_against_measurements": {"summary": "Six pure metals' faults were compared with the medians of electron microscopy's values (among them Cockayne 1971, Stobbs 1971, Jenkins 1972, Carter 1977, Mills 1989 and Balk 2001), and the ratio between two of them was about 30% off. Five solutes' slopes were 1.6 mJ/m² off for each at.%, against 2.7 for predicting no change: Sn in Ag (Ruff 1967), and in Cu, where ours were all steeper, Al (Carter 1977 and others), Mn (Phil. Mag. A 56, 161, 1987), Zn (Howie 1961) and Ge (J. Phys. Soc. Japan 18 Suppl. II, 118, 1963), the last two being single alloys of 8 to 10 at.% that we set against other studies' pure Cu. A sixth, Mg in Al (Kritzinger 1967), whose measured change is within its own error, was missed by 36. Those slopes took the pure metal as the zero. After tests in thicker stacks the third layer replaced it, and the same five are then 0.95 mJ/m² off, which is no fresh test. Differences between solutes were tested only within Cu, while nothing checks a solute in Au or the added volume.", "properties": {"slope of the stacking-fault energy": {"bar": "missed, with an error of 1.6 mJ/m² on five solutes in Cu and Ag, which is just at the bar and beats the 2.7 of predicting no change, though counting an imprecise measurement in Al would make both about 15, and the slope's zero has since been changed", "least_change_taken_as_resolved": "2.4 mJ/m² per at.%"}}}, "limits": "All is at 0 K. The solute takes the place of a metal atom and lies at random, so it doesn't gather at the fault, and whether it would dissolve or precipitate isn't tested. Each solute has six images of itself two bond lengths away in its layer, with their spins parallel. The third layer is the slope's zero, which leaves out whatever the solute does from afar, as by swelling the lattice. For six solutes in Cu, five of them picked since their third layer lay far from the pure metal's value, stacks of twelve layers gave slopes within 1.0 mJ/m² of these with their own farthest layer as the zero, and within 2.6 with the pure metal as the zero. All four slopes that were checked in Cu were 0.4 to 1.2 mJ/m² too negative, so the sign of a slope smaller than that is unsure. A solute with spin starts from one state in each cell, and no lower one is sought. In the DFT code, another start lowered the unrelaxed stack with the solute beside the fault by 0.04 to 0.06 eV for Ti in Ag, by 0.02 for V in Au, and by under 0.01 for six other pairs. There 0.01 eV is 0.4 mJ/m² in the slope, so the sign of Ti's in Ag is unsure.", "values": [{"property": "volume that one dissolved atom adds", "value": 5.091, "unit": "Å³"}, {"property": "stacking-fault energy of the pure metal", "value": 18.212, "unit": "mJ/m²"}, {"property": "slope of the stacking-fault energy", "value": -2.92, "unit": "mJ/m² per at.%"}], "report": "Ag is fcc here, with a = 4.105 Å and a bulk modulus of 102 GPa.\nIn the grain, Se (in place of one Ag, 12 neighbours at 2.94 Å and the next at 4.12) changes the volume by +5.09 Å³, or +29% of one Ag atom's. The learned potential PET-OMat relaxed that cell, and r²SCAN's forces on it were too small to ask for a further step.\nAt 0 K, the intrinsic stacking fault of pure Ag costs 18.2 mJ/m². With Se as a quarter of the first, second or third layer from the fault, it costs 3.7, 19.3 or 29.7. In so thin a stack the solute's images can shift all three alike, so the third is taken as the zero. A random solution has the first two's differences from it on both sides of the fault, so each at.% changes the fault's energy by -2.92 mJ/m².", "cells": [{"cell": "clean grain", "dft_version": "0.2.0", "k_mesh": [6, 6, 6], "energy_eV": -821225.5032094361, "stress_GPa": [[0.0319, -0.0, 0.0], [-0.0, 0.0319, -0.0], [0.0, -0.0, 0.0319]], "total_site_moment_bohr_magnetons": 0.0, "start_made_by": "the ideal lattice", "start_angstrom": {"symbols": ["Ag", "Ag", "Ag", "Ag", "Ag", "Ag", "Ag", "Ag", "Ag", "Ag", "Ag", "Ag", "Ag", "Ag", "Ag", "Ag", "Ag", "Ag", "Ag", "Ag", "Ag", "Ag", "Ag", "Ag", "Ag", "Ag", "Ag", "Ag", "Ag", "Ag", "Ag", "Ag", "Ag", "Ag", "Ag", "Ag", "Ag", "Ag", "Ag", "Ag", "Ag", "Ag", "Ag", "Ag", "Ag", "Ag", "Ag", "Ag", "Ag", "Ag", "Ag", "Ag", "Ag", "Ag", "Ag", "Ag", "Ag", "Ag", "Ag", "Ag", "Ag", "Ag", "Ag", "Ag", "Ag", "Ag", "Ag", "Ag", "Ag", "Ag", "Ag", "Ag", "Ag", "Ag", "Ag", "Ag", "Ag", "Ag", "Ag", "Ag", "Ag", "Ag", "Ag", "Ag", "Ag", "Ag", "Ag", "Ag", "Ag", "Ag", "Ag", "Ag", "Ag", "Ag", "Ag", "Ag", "Ag", "Ag", "Ag", "Ag", "Ag", "Ag", "Ag", "Ag", "Ag", "Ag", "Ag", "Ag"], "cell": [[12.3144, 0.0, 0.0], [0.0, 12.3144, 0.0], [0.0, 0.0, 12.3144]], "positions": [[0.0, 0.0, 0.0], [0.0, 2.0524, 2.0524], [2.0524, 0.0, 2.0524], [2.0524, 2.0524, 0.0], [0.0, 0.0, 4.1048], [0.0, 2.0524, 6.1572], [2.0524, 0.0, 6.1572], [2.0524, 2.0524, 4.1048], [0.0, 0.0, 8.2096], [0.0, 2.0524, 10.262], [2.0524, 0.0, 10.262], [2.0524, 2.0524, 8.2096], [0.0, 4.1048, 0.0], [0.0, 6.1572, 2.0524], [2.0524, 4.1048, 2.0524], [2.0524, 6.1572, 0.0], [0.0, 4.1048, 4.1048], [0.0, 6.1572, 6.1572], [2.0524, 4.1048, 6.1572], [2.0524, 6.1572, 4.1048], [0.0, 4.1048, 8.2096], [0.0, 6.1572, 10.262], [2.0524, 4.1048, 10.262], [2.0524, 6.1572, 8.2096], [0.0, 8.2096, 0.0], [0.0, 10.262, 2.0524], [2.0524, 8.2096, 2.0524], [2.0524, 10.262, 0.0], [0.0, 8.2096, 4.1048], [0.0, 10.262, 6.1572], [2.0524, 8.2096, 6.1572], [2.0524, 10.262, 4.1048], [0.0, 8.2096, 8.2096], [0.0, 10.262, 10.262], [2.0524, 8.2096, 10.262], [2.0524, 10.262, 8.2096], [4.1048, 0.0, 0.0], [4.1048, 2.0524, 2.0524], [6.1572, 0.0, 2.0524], [6.1572, 2.0524, 0.0], [4.1048, 0.0, 4.1048], [4.1048, 2.0524, 6.1572], [6.1572, 0.0, 6.1572], [6.1572, 2.0524, 4.1048], [4.1048, 0.0, 8.2096], [4.1048, 2.0524, 10.262], [6.1572, 0.0, 10.262], [6.1572, 2.0524, 8.2096], [4.1048, 4.1048, 0.0], [4.1048, 6.1572, 2.0524], [6.1572, 4.1048, 2.0524], [6.1572, 6.1572, 0.0], [4.1048, 4.1048, 4.1048], [4.1048, 6.1572, 6.1572], [6.1572, 4.1048, 6.1572], [6.1572, 6.1572, 4.1048], [4.1048, 4.1048, 8.2096], [4.1048, 6.1572, 10.262], [6.1572, 4.1048, 10.262], [6.1572, 6.1572, 8.2096], [4.1048, 8.2096, 0.0], [4.1048, 10.262, 2.0524], [6.1572, 8.2096, 2.0524], [6.1572, 10.262, 0.0], [4.1048, 8.2096, 4.1048], [4.1048, 10.262, 6.1572], [6.1572, 8.2096, 6.1572], [6.1572, 10.262, 4.1048], [4.1048, 8.2096, 8.2096], [4.1048, 10.262, 10.262], [6.1572, 8.2096, 10.262], [6.1572, 10.262, 8.2096], [8.2096, 0.0, 0.0], [8.2096, 2.0524, 2.0524], [10.262, 0.0, 2.0524], [10.262, 2.0524, 0.0], [8.2096, 0.0, 4.1048], [8.2096, 2.0524, 6.1572], [10.262, 0.0, 6.1572], [10.262, 2.0524, 4.1048], [8.2096, 0.0, 8.2096], [8.2096, 2.0524, 10.262], [10.262, 0.0, 10.262], [10.262, 2.0524, 8.2096], [8.2096, 4.1048, 0.0], [8.2096, 6.1572, 2.0524], [10.262, 4.1048, 2.0524], [10.262, 6.1572, 0.0], [8.2096, 4.1048, 4.1048], [8.2096, 6.1572, 6.1572], [10.262, 4.1048, 6.1572], [10.262, 6.1572, 4.1048], [8.2096, 4.1048, 8.2096], [8.2096, 6.1572, 10.262], [10.262, 4.1048, 10.262], [10.262, 6.1572, 8.2096], [8.2096, 8.2096, 0.0], [8.2096, 10.262, 2.0524], [10.262, 8.2096, 2.0524], [10.262, 10.262, 0.0], [8.2096, 8.2096, 4.1048], [8.2096, 10.262, 6.1572], [10.262, 8.2096, 6.1572], [10.262, 10.262, 4.1048], [8.2096, 8.2096, 8.2096], [8.2096, 10.262, 10.262], [10.262, 8.2096, 10.262], [10.262, 10.262, 8.2096]]}, "relaxed_by_dft_angstrom": {"symbols": ["Ag", "Ag", "Ag", "Ag", "Ag", "Ag", "Ag", "Ag", "Ag", "Ag", "Ag", "Ag", "Ag", "Ag", "Ag", "Ag", "Ag", "Ag", "Ag", "Ag", "Ag", "Ag", "Ag", "Ag", "Ag", "Ag", "Ag", "Ag", "Ag", "Ag", "Ag", "Ag", "Ag", "Ag", "Ag", "Ag", "Ag", "Ag", "Ag", "Ag", "Ag", "Ag", "Ag", "Ag", "Ag", "Ag", "Ag", "Ag", "Ag", "Ag", "Ag", "Ag", "Ag", "Ag", "Ag", "Ag", "Ag", "Ag", "Ag", "Ag", "Ag", "Ag", "Ag", "Ag", "Ag", "Ag", "Ag", "Ag", "Ag", "Ag", "Ag", "Ag", "Ag", "Ag", "Ag", "Ag", "Ag", "Ag", "Ag", "Ag", "Ag", "Ag", "Ag", "Ag", "Ag", "Ag", "Ag", "Ag", "Ag", "Ag", "Ag", "Ag", "Ag", "Ag", "Ag", "Ag", "Ag", "Ag", "Ag", "Ag", "Ag", "Ag", "Ag", "Ag", "Ag", "Ag", "Ag", "Ag"], "cell": [[12.3144, 0.0, 0.0], [0.0, 12.3144, 0.0], [0.0, 0.0, 12.3144]], "positions": [[0.0, 0.0, 0.0], [0.0, 2.0524, 2.0524], [2.0524, 0.0, 2.0524], [2.0524, 2.0524, 0.0], [0.0, 0.0, 4.1048], [0.0, 2.0524, 6.1572], [2.0524, 0.0, 6.1572], [2.0524, 2.0524, 4.1048], [0.0, 0.0, 8.2096], [0.0, 2.0524, 10.262], [2.0524, 0.0, 10.262], [2.0524, 2.0524, 8.2096], [0.0, 4.1048, 0.0], [0.0, 6.1572, 2.0524], [2.0524, 4.1048, 2.0524], [2.0524, 6.1572, 0.0], [0.0, 4.1048, 4.1048], [0.0, 6.1572, 6.1572], [2.0524, 4.1048, 6.1572], [2.0524, 6.1572, 4.1048], [0.0, 4.1048, 8.2096], [0.0, 6.1572, 10.262], [2.0524, 4.1048, 10.262], [2.0524, 6.1572, 8.2096], [0.0, 8.2096, 0.0], [0.0, 10.262, 2.0524], [2.0524, 8.2096, 2.0524], [2.0524, 10.262, 0.0], [0.0, 8.2096, 4.1048], [0.0, 10.262, 6.1572], [2.0524, 8.2096, 6.1572], [2.0524, 10.262, 4.1048], [0.0, 8.2096, 8.2096], [0.0, 10.262, 10.262], [2.0524, 8.2096, 10.262], [2.0524, 10.262, 8.2096], [4.1048, 0.0, 0.0], [4.1048, 2.0524, 2.0524], [6.1572, 0.0, 2.0524], [6.1572, 2.0524, 0.0], [4.1048, 0.0, 4.1048], [4.1048, 2.0524, 6.1572], [6.1572, 0.0, 6.1572], [6.1572, 2.0524, 4.1048], [4.1048, 0.0, 8.2096], [4.1048, 2.0524, 10.262], [6.1572, 0.0, 10.262], [6.1572, 2.0524, 8.2096], [4.1048, 4.1048, 0.0], [4.1048, 6.1572, 2.0524], [6.1572, 4.1048, 2.0524], [6.1572, 6.1572, 0.0], [4.1048, 4.1048, 4.1048], [4.1048, 6.1572, 6.1572], [6.1572, 4.1048, 6.1572], [6.1572, 6.1572, 4.1048], [4.1048, 4.1048, 8.2096], [4.1048, 6.1572, 10.262], [6.1572, 4.1048, 10.262], [6.1572, 6.1572, 8.2096], [4.1048, 8.2096, 0.0], [4.1048, 10.262, 2.0524], [6.1572, 8.2096, 2.0524], [6.1572, 10.262, 0.0], [4.1048, 8.2096, 4.1048], [4.1048, 10.262, 6.1572], [6.1572, 8.2096, 6.1572], [6.1572, 10.262, 4.1048], [4.1048, 8.2096, 8.2096], [4.1048, 10.262, 10.262], [6.1572, 8.2096, 10.262], [6.1572, 10.262, 8.2096], [8.2096, 0.0, 0.0], [8.2096, 2.0524, 2.0524], [10.262, 0.0, 2.0524], [10.262, 2.0524, 0.0], [8.2096, 0.0, 4.1048], [8.2096, 2.0524, 6.1572], [10.262, 0.0, 6.1572], [10.262, 2.0524, 4.1048], [8.2096, 0.0, 8.2096], [8.2096, 2.0524, 10.262], [10.262, 0.0, 10.262], [10.262, 2.0524, 8.2096], [8.2096, 4.1048, 0.0], [8.2096, 6.1572, 2.0524], [10.262, 4.1048, 2.0524], [10.262, 6.1572, 0.0], [8.2096, 4.1048, 4.1048], [8.2096, 6.1572, 6.1572], [10.262, 4.1048, 6.1572], [10.262, 6.1572, 4.1048], [8.2096, 4.1048, 8.2096], [8.2096, 6.1572, 10.262], [10.262, 4.1048, 10.262], [10.262, 6.1572, 8.2096], [8.2096, 8.2096, 0.0], [8.2096, 10.262, 2.0524], [10.262, 8.2096, 2.0524], [10.262, 10.262, 0.0], [8.2096, 8.2096, 4.1048], [8.2096, 10.262, 6.1572], [10.262, 8.2096, 6.1572], [10.262, 10.262, 4.1048], [8.2096, 8.2096, 8.2096], [8.2096, 10.262, 10.262], [10.262, 8.2096, 10.262], [10.262, 10.262, 8.2096]]}}, {"cell": "grain with one Se", "site": "in place of one Ag, 12 neighbours at 2.94 Å and the next at 4.12", "energy_from_the_grain_eV": 0.0, "k_mesh": [6, 6, 6], "energy_eV": -819099.6333511204, "stress_GPa": [[-0.2467, -0.0, 0.0], [-0.0, -0.2467, -0.0], [0.0, -0.0, -0.2467]], "total_site_moment_bohr_magnetons": 0.0, "start_made_by": "relaxation in the learned potential PET-OMat", "start_angstrom": {"symbols": ["Se", "Ag", "Ag", "Ag", "Ag", "Ag", "Ag", "Ag", "Ag", "Ag", "Ag", "Ag", "Ag", "Ag", "Ag", "Ag", "Ag", "Ag", "Ag", "Ag", "Ag", "Ag", "Ag", "Ag", "Ag", "Ag", "Ag", "Ag", "Ag", "Ag", "Ag", "Ag", "Ag", "Ag", "Ag", "Ag", "Ag", "Ag", "Ag", "Ag", "Ag", "Ag", "Ag", "Ag", "Ag", "Ag", "Ag", "Ag", "Ag", "Ag", "Ag", "Ag", "Ag", "Ag", "Ag", "Ag", "Ag", "Ag", "Ag", "Ag", "Ag", "Ag", "Ag", "Ag", "Ag", "Ag", "Ag", "Ag", "Ag", "Ag", "Ag", "Ag", "Ag", "Ag", "Ag", "Ag", "Ag", "Ag", "Ag", "Ag", "Ag", "Ag", "Ag", "Ag", "Ag", "Ag", "Ag", "Ag", "Ag", "Ag", "Ag", "Ag", "Ag", "Ag", "Ag", "Ag", "Ag", "Ag", "Ag", "Ag", "Ag", "Ag", "Ag", "Ag", "Ag", "Ag", "Ag", "Ag"], "cell": [[12.3144, 0.0, 0.0], [0.0, 12.3144, 0.0], [0.0, 0.0, 12.3144]], "positions": [[0.001142, 0.002503, 0.005775], [0.001142, 2.083925, 2.087197], [2.082563, 0.002503, 2.087197], [2.082563, 2.083925, 0.005775], [0.001142, 0.002503, 4.129435], [0.001142, 2.060988, 6.162975], [2.059626, 0.002503, 6.162975], [2.057021, 2.058383, 4.116631], [0.001142, 0.002503, 8.196515], [0.001142, 2.083925, 10.238754], [2.082563, 0.002503, 10.238754], [2.057021, 2.058383, 8.20932], [0.001142, 4.126163, 0.005775], [0.001142, 6.159703, 2.06426], [2.057021, 4.113359, 2.061655], [2.059626, 6.159703, 0.005775], [0.001142, 4.110873, 4.114145], [0.001142, 6.159703, 6.162975], [2.055594, 4.109506, 6.162975], [2.055594, 6.159703, 4.112778], [0.001142, 4.110873, 8.211805], [0.001142, 6.159703, 10.26169], [2.057021, 4.113359, 10.264296], [2.055594, 6.159703, 8.213173], [0.001142, 8.193243, 0.005775], [0.001142, 10.235482, 2.087197], [2.057021, 8.206048, 2.061655], [2.082563, 10.235482, 0.005775], [0.001142, 8.208533, 4.114145], [0.001142, 10.258418, 6.162975], [2.055594, 8.209901, 6.162975], [2.057021, 10.261024, 4.116631], [0.001142, 8.208533, 8.211805], [0.001142, 10.235482, 10.238754], [2.057021, 8.206048, 10.264296], [2.057021, 10.261024, 8.20932], [4.124802, 0.002503, 0.005775], [4.111997, 2.058383, 2.061655], [6.158342, 0.002503, 2.06426], [6.158342, 2.060988, 0.005775], [4.109511, 0.002503, 4.114145], [4.108144, 2.056956, 6.162975], [6.158342, 0.002503, 6.162975], [6.158342, 2.056956, 4.112778], [4.109511, 0.002503, 8.211805], [4.111997, 2.058383, 10.264296], [6.158342, 0.002503, 10.26169], [6.158342, 2.056956, 8.213173], [4.109511, 4.110873, 0.005775], [4.108144, 6.159703, 2.060228], [6.158342, 4.109506, 2.060228], [6.158342, 6.159703, 0.005775], [4.107596, 4.108958, 4.11223], [4.107298, 6.159703, 6.162975], [6.158342, 4.10866, 6.162975], [6.158342, 6.159703, 4.111932], [4.107596, 4.108958, 8.21372], [4.108144, 6.159703, 10.265722], [6.158342, 4.109506, 10.265722], [6.158342, 6.159703, 8.214018], [4.109511, 8.208533, 0.005775], [4.111997, 10.261024, 2.061655], [6.158342, 8.209901, 2.060228], [6.158342, 10.258418, 0.005775], [4.107596, 8.210449, 4.11223], [4.108144, 10.26245, 6.162975], [6.158342, 8.210746, 6.162975], [6.158342, 10.26245, 4.112778], [4.107596, 8.210449, 8.21372], [4.111997, 10.261024, 10.264296], [6.158342, 8.209901, 10.265722], [6.158342, 10.26245, 8.213173], [8.191881, 0.002503, 0.005775], [8.204686, 2.058383, 2.061655], [10.23412, 0.002503, 2.087197], [10.23412, 2.083925, 0.005775], [8.207172, 0.002503, 4.114145], [8.208539, 2.056956, 6.162975], [10.257057, 0.002503, 6.162975], [10.259662, 2.058383, 4.116631], [8.207172, 0.002503, 8.211805], [8.204686, 2.058383, 10.264296], [10.23412, 0.002503, 10.238754], [10.259662, 2.058383, 8.20932], [8.207172, 4.110873, 0.005775], [8.208539, 6.159703, 2.060228], [10.259662, 4.113359, 2.061655], [10.257057, 6.159703, 0.005775], [8.209087, 4.108958, 4.11223], [8.209385, 6.159703, 6.162975], [10.261089, 4.109506, 6.162975], [10.261089, 6.159703, 4.112778], [8.209087, 4.108958, 8.21372], [8.208539, 6.159703, 10.265722], [10.259662, 4.113359, 10.264296], [10.261089, 6.159703, 8.213173], [8.207172, 8.208533, 0.005775], [8.204686, 10.261024, 2.061655], [10.259662, 8.206048, 2.061655], [10.23412, 10.235482, 0.005775], [8.209087, 8.210449, 4.11223], [8.208539, 10.26245, 6.162975], [10.261089, 8.209901, 6.162975], [10.259662, 10.261024, 4.116631], [8.209087, 8.210449, 8.21372], [8.204686, 10.261024, 10.264296], [10.259662, 8.206048, 10.264296], [10.259662, 10.261024, 8.20932]]}, "relaxed_by_dft_angstrom": {"symbols": ["Se", "Ag", "Ag", "Ag", "Ag", "Ag", "Ag", "Ag", "Ag", "Ag", "Ag", "Ag", "Ag", "Ag", "Ag", "Ag", "Ag", "Ag", "Ag", "Ag", "Ag", "Ag", "Ag", "Ag", "Ag", "Ag", "Ag", "Ag", "Ag", "Ag", "Ag", "Ag", "Ag", "Ag", "Ag", "Ag", "Ag", "Ag", "Ag", "Ag", "Ag", "Ag", "Ag", "Ag", "Ag", "Ag", "Ag", "Ag", "Ag", "Ag", "Ag", "Ag", "Ag", "Ag", "Ag", "Ag", "Ag", "Ag", "Ag", "Ag", "Ag", "Ag", "Ag", "Ag", "Ag", "Ag", "Ag", "Ag", "Ag", "Ag", "Ag", "Ag", "Ag", "Ag", "Ag", "Ag", "Ag", "Ag", "Ag", "Ag", "Ag", "Ag", "Ag", "Ag", "Ag", "Ag", "Ag", "Ag", "Ag", "Ag", "Ag", "Ag", "Ag", "Ag", "Ag", "Ag", "Ag", "Ag", "Ag", "Ag", "Ag", "Ag", "Ag", "Ag", "Ag", "Ag", "Ag", "Ag"], "cell": [[12.3144, 0.0, 0.0], [0.0, 12.3144, 0.0], [0.0, 0.0, 12.3144]], "positions": [[0.001142, 0.002503, 0.005775], [0.001142, 2.083925, 2.087197], [2.082563, 0.002503, 2.087197], [2.082563, 2.083925, 0.005775], [0.001142, 0.002503, 4.129435], [0.001142, 2.060988, 6.162975], [2.059627, 0.002503, 6.162975], [2.057021, 2.058383, 4.116631], [0.001142, 0.002503, 8.196515], [0.001142, 2.083925, 10.238754], [2.082563, 0.002503, 10.238754], [2.057021, 2.058383, 8.20932], [0.001142, 4.126163, 0.005775], [0.001142, 6.159703, 2.06426], [2.057021, 4.113359, 2.061655], [2.059627, 6.159703, 0.005775], [0.001142, 4.110873, 4.114145], [0.001142, 6.159703, 6.162975], [2.055594, 4.109506, 6.162975], [2.055594, 6.159703, 4.112778], [0.001142, 4.110873, 8.211805], [0.001142, 6.159703, 10.26169], [2.057021, 4.113359, 10.264296], [2.055594, 6.159703, 8.213173], [0.001142, 8.193243, 0.005775], [0.001142, 10.235482, 2.087197], [2.057021, 8.206048, 2.061655], [2.082563, 10.235482, 0.005775], [0.001142, 8.208533, 4.114145], [0.001142, 10.258418, 6.162975], [2.055594, 8.209901, 6.162975], [2.057021, 10.261024, 4.116631], [0.001142, 8.208533, 8.211805], [0.001142, 10.235482, 10.238754], [2.057021, 8.206048, 10.264296], [2.057021, 10.261024, 8.20932], [4.124802, 0.002503, 0.005775], [4.111997, 2.058383, 2.061655], [6.158342, 0.002503, 2.06426], [6.158342, 2.060988, 0.005775], [4.109512, 0.002503, 4.114145], [4.108144, 2.056956, 6.162975], [6.158342, 0.002503, 6.162975], [6.158342, 2.056956, 4.112778], [4.109512, 0.002503, 8.211805], [4.111997, 2.058383, 10.264296], [6.158342, 0.002503, 10.26169], [6.158342, 2.056956, 8.213173], [4.109512, 4.110873, 0.005775], [4.108144, 6.159703, 2.060228], [6.158342, 4.109506, 2.060228], [6.158342, 6.159703, 0.005775], [4.107596, 4.108958, 4.11223], [4.107299, 6.159703, 6.162975], [6.158342, 4.10866, 6.162975], [6.158342, 6.159703, 4.111932], [4.107596, 4.108958, 8.213721], [4.108144, 6.159703, 10.265722], [6.158342, 4.109506, 10.265722], [6.158342, 6.159703, 8.214018], [4.109512, 8.208533, 0.005775], [4.111997, 10.261024, 2.061655], [6.158342, 8.209901, 2.060228], [6.158342, 10.258418, 0.005775], [4.107596, 8.210449, 4.11223], [4.108144, 10.26245, 6.162975], [6.158342, 8.210746, 6.162975], [6.158342, 10.26245, 4.112778], [4.107596, 8.210449, 8.213721], [4.111997, 10.261024, 10.264296], [6.158342, 8.209901, 10.265722], [6.158342, 10.26245, 8.213173], [8.191882, 0.002503, 0.005775], [8.204686, 2.058383, 2.061655], [10.23412, 0.002503, 2.087197], [10.23412, 2.083925, 0.005775], [8.207172, 0.002503, 4.114145], [8.208539, 2.056956, 6.162975], [10.257057, 0.002503, 6.162975], [10.259662, 2.058383, 4.116631], [8.207172, 0.002503, 8.211805], [8.204686, 2.058383, 10.264296], [10.23412, 0.002503, 10.238754], [10.259662, 2.058383, 8.20932], [8.207172, 4.110873, 0.005775], [8.208539, 6.159703, 2.060228], [10.259662, 4.113359, 2.061655], [10.257057, 6.159703, 0.005775], [8.209087, 4.108958, 4.11223], [8.209385, 6.159703, 6.162975], [10.261089, 4.109506, 6.162975], [10.261089, 6.159703, 4.112778], [8.209087, 4.108958, 8.213721], [8.208539, 6.159703, 10.265722], [10.259662, 4.113359, 10.264296], [10.261089, 6.159703, 8.213173], [8.207172, 8.208533, 0.005775], [8.204686, 10.261024, 2.061655], [10.259662, 8.206048, 2.061655], [10.23412, 10.235482, 0.005775], [8.209087, 8.210449, 4.11223], [8.208539, 10.26245, 6.162975], [10.261089, 8.209901, 6.162975], [10.259662, 10.261024, 4.116631], [8.209087, 8.210449, 8.213721], [8.204686, 10.261024, 10.264296], [10.259662, 8.206048, 10.264296], [10.259662, 10.261024, 8.20932]]}}, {"cell": "close-packed stack, pure, with no fault", "dft_version": "0.2.0", "k_mesh": [15, 15, 5], "energy_eV": -182494.56517566176, "stress_GPa": [[0.1023, 0.0, 0.0], [0.0, 0.1023, 0.0], [0.0, 0.0, -0.0302]], "total_site_moment_bohr_magnetons": 0.0, "start_made_by": "the ideal lattice", "start_angstrom": {"symbols": ["Ag", "Ag", "Ag", "Ag", "Ag", "Ag", "Ag", "Ag", "Ag", "Ag", "Ag", "Ag", "Ag", "Ag", "Ag", "Ag", "Ag", "Ag", "Ag", "Ag", "Ag", "Ag", "Ag", "Ag"], "cell": [[5.805347, -0.0, 0.0], [2.902673, 5.027578, 0.0], [0.0, 0.0, 14.220137]], "positions": [[0.0, 0.0, 0.0], [1.451337, 2.513789, 0.0], [2.902673, -0.0, 0.0], [4.35401, 2.513789, 0.0], [1.451337, 0.83793, 2.370023], [2.902673, 3.351718, 2.370023], [4.35401, 0.83793, 2.370023], [5.805347, 3.351718, 2.370023], [2.902673, 1.675859, 4.740046], [4.35401, 4.189648, 4.740046], [5.805347, 1.675859, 4.740046], [7.256683, 4.189648, 4.740046], [4.35401, 2.513789, 7.110069], [2.902673, 0.0, 7.110069], [1.451337, 2.513789, 7.110069], [-0.0, 0.0, 7.110069], [5.805347, 3.351718, 9.480091], [4.35401, 0.83793, 9.480091], [2.902673, 3.351718, 9.480091], [1.451337, 0.83793, 9.480091], [7.256683, 4.189648, 11.850114], [5.805347, 1.675859, 11.850114], [4.35401, 4.189648, 11.850114], [2.902673, 1.675859, 11.850114]]}, "relaxed_by_dft_angstrom": {"symbols": ["Ag", "Ag", "Ag", "Ag", "Ag", "Ag", "Ag", "Ag", "Ag", "Ag", "Ag", "Ag", "Ag", "Ag", "Ag", "Ag", "Ag", "Ag", "Ag", "Ag", "Ag", "Ag", "Ag", "Ag"], "cell": [[5.805347, 0.0, 0.0], [2.902673, 5.027578, 0.0], [0.0, 0.0, 14.220137]], "positions": [[-0.0, -0.0, 0.0], [1.451336, 2.513789, 0.0], [2.902674, -0.0, 0.0], [4.35401, 2.513789, 0.0], [1.451337, 0.837929, 2.370023], [2.902673, 3.351718, 2.370023], [4.35401, 0.837929, 2.370023], [5.805347, 3.351718, 2.370023], [2.902673, 1.675859, 4.740046], [4.35401, 4.189648, 4.740046], [5.805347, 1.675859, 4.740046], [7.256683, 4.189648, 4.740046], [4.35401, 2.513789, 7.110069], [2.902674, -0.0, 7.110069], [1.451336, 2.513789, 7.110069], [-0.0, -0.0, 7.110069], [5.805347, 3.351718, 9.480091], [4.35401, 0.837929, 9.480091], [2.902673, 3.351718, 9.480091], [1.451337, 0.837929, 9.480091], [7.256683, 4.189648, 11.850114], [5.805347, 1.675859, 11.850114], [4.35401, 4.189648, 11.850114], [2.902673, 1.675859, 11.850114]]}}, {"cell": "close-packed stack, pure, with a fault", "dft_version": "0.2.0", "k_mesh": [15, 15, 5], "energy_eV": -182494.53199913597, "stress_GPa": [[0.1084, -0.0008, 0.0215], [-0.0008, 0.1075, -0.0124], [0.0215, -0.0124, -0.2204]], "total_site_moment_bohr_magnetons": 0.0, "start_made_by": "the ideal lattice", "start_angstrom": {"symbols": ["Ag", "Ag", "Ag", "Ag", "Ag", "Ag", "Ag", "Ag", "Ag", "Ag", "Ag", "Ag", "Ag", "Ag", "Ag", "Ag", "Ag", "Ag", "Ag", "Ag", "Ag", "Ag", "Ag", "Ag"], "cell": [[5.805347, -0.0, 0.0], [2.902673, 5.027578, 0.0], [-1.451337, 0.83793, 14.220137]], "positions": [[0.0, 0.0, 0.0], [1.451337, 2.513789, 0.0], [2.902673, -0.0, 0.0], [4.35401, 2.513789, 0.0], [1.451337, 0.83793, 2.370023], [2.902673, 3.351718, 2.370023], [4.35401, 0.83793, 2.370023], [5.805347, 3.351718, 2.370023], [2.902673, 1.675859, 4.740046], [4.35401, 4.189648, 4.740046], [5.805347, 1.675859, 4.740046], [7.256683, 4.189648, 4.740046], [4.35401, 2.513789, 7.110069], [5.805347, 5.027578, 7.110069], [1.451337, 2.513789, 7.110069], [2.902673, 5.027578, 7.110069], [5.805347, 3.351718, 9.480091], [4.35401, 0.83793, 9.480091], [2.902673, 3.351718, 9.480091], [1.451337, 0.83793, 9.480091], [1.451337, 4.189648, 11.850114], [0.0, 1.675859, 11.850114], [4.35401, 4.189648, 11.850114], [2.902673, 1.675859, 11.850114]]}, "relaxed_by_dft_angstrom": {"symbols": ["Ag", "Ag", "Ag", "Ag", "Ag", "Ag", "Ag", "Ag", "Ag", "Ag", "Ag", "Ag", "Ag", "Ag", "Ag", "Ag", "Ag", "Ag", "Ag", "Ag", "Ag", "Ag", "Ag", "Ag"], "cell": [[5.805347, 0.0, 0.0], [2.902673, 5.027578, 0.0], [-1.451337, 0.83793, 14.220137]], "positions": [[-0.00011, 6.3e-05, 0.003446], [1.451227, 2.513852, 0.003446], [2.902564, 6.3e-05, 0.003446], [4.3539, 2.513852, 0.003446], [1.451288, 0.837958, 2.375123], [2.902624, 3.351747, 2.375123], [4.353961, 0.837958, 2.375123], [5.805298, 3.351747, 2.375123], [2.902654, 1.67587, 4.741737], [4.353991, 4.189659, 4.741737], [5.805328, 1.67587, 4.741737], [7.256664, 4.189659, 4.741737], [4.354029, 2.513778, 7.108378], [5.805366, 5.027567, 7.108378], [1.451356, 2.513778, 7.108378], [2.902692, 5.027567, 7.108378], [5.805396, 3.35169, 9.474992], [4.354059, 0.837901, 9.474992], [2.902722, 3.35169, 9.474992], [1.451386, 0.837901, 9.474992], [1.451446, 4.189585, 11.846668], [0.00011, 1.675796, 11.846668], [4.35412, 4.189585, 11.846668], [2.902783, 1.675796, 11.846668]]}}, {"cell": "close-packed stack, one Se, with no fault", "k_mesh": [15, 15, 5], "energy_eV": -180368.486697374, "stress_GPa": [[0.1354, -0.0, -0.0], [-0.0, 0.1354, -0.0], [-0.0, -0.0, 0.0826]], "total_site_moment_bohr_magnetons": 0.0, "start_made_by": "the ideal lattice", "start_angstrom": {"symbols": ["Se", "Ag", "Ag", "Ag", "Ag", "Ag", "Ag", "Ag", "Ag", "Ag", "Ag", "Ag", "Ag", "Ag", "Ag", "Ag", "Ag", "Ag", "Ag", "Ag", "Ag", "Ag", "Ag", "Ag"], "cell": [[5.829388, -0.0, 0.0], [2.914694, 5.048398, 0.0], [0.0, -0.0, 14.279027]], "positions": [[0.0, 0.0, 0.0], [1.457347, 2.524199, 0.0], [2.914694, -0.0, 0.0], [4.372041, 2.524199, 0.0], [1.457347, 0.8414, 2.379838], [2.914694, 3.365599, 2.379838], [4.372041, 0.8414, 2.379838], [5.829388, 3.365599, 2.379838], [2.914694, 1.682799, 4.759676], [4.372041, 4.206999, 4.759676], [5.829388, 1.682799, 4.759676], [7.286735, 4.206999, 4.759676], [4.372041, 2.524199, 7.139513], [2.914694, -0.0, 7.139513], [1.457347, 2.524199, 7.139513], [0.0, -0.0, 7.139513], [5.829388, 3.365599, 9.519351], [4.372041, 0.8414, 9.519351], [2.914694, 3.365599, 9.519351], [1.457347, 0.8414, 9.519351], [7.286735, 4.206999, 11.899189], [5.829388, 1.682799, 11.899189], [4.372041, 4.206999, 11.899189], [2.914694, 1.682799, 11.899189]]}, "relaxed_by_dft_angstrom": {"symbols": ["Se", "Ag", "Ag", "Ag", "Ag", "Ag", "Ag", "Ag", "Ag", "Ag", "Ag", "Ag", "Ag", "Ag", "Ag", "Ag", "Ag", "Ag", "Ag", "Ag", "Ag", "Ag", "Ag", "Ag"], "cell": [[5.829388, 0.0, 0.0], [2.914694, 5.048398, 0.0], [0.0, 0.0, 14.279027]], "positions": [[-0.0, 0.0, -0.0], [1.457347, 2.524199, -0.0], [2.914694, 0.0, -0.0], [4.372041, 2.524199, -0.0], [1.47235, 0.850062, 2.423008], [2.914694, 3.348275, 2.423008], [4.357038, 0.850062, 2.423008], [5.829388, 3.365599, 2.414393], [2.914694, 1.6828, 4.777251], [4.370166, 4.208081, 4.775344], [5.829388, 1.680634, 4.775344], [7.28861, 4.208081, 4.775344], [4.372041, 2.524199, 7.139513], [2.914694, 0.0, 7.139513], [1.457347, 2.524199, 7.139513], [-0.0, 0.0, 7.139513], [5.829388, 3.365599, 9.501776], [4.373916, 0.840317, 9.503683], [2.914694, 3.367764, 9.503683], [1.455472, 0.840317, 9.503683], [7.271732, 4.198336, 11.856019], [5.829388, 1.700124, 11.856019], [4.387044, 4.198336, 11.856019], [2.914694, 1.6828, 11.864634]]}}, {"cell": "close-packed stack, one Se in layer 1 from a fault", "k_mesh": [15, 15, 5], "energy_eV": -180368.4798581983, "stress_GPa": [[0.1831, -0.0193, -0.1008], [-0.0193, 0.1609, 0.0582], [-0.1008, 0.0582, 0.1261]], "total_site_moment_bohr_magnetons": 0.0, "start_made_by": "the ideal lattice", "start_angstrom": {"symbols": ["Se", "Ag", "Ag", "Ag", "Ag", "Ag", "Ag", "Ag", "Ag", "Ag", "Ag", "Ag", "Ag", "Ag", "Ag", "Ag", "Ag", "Ag", "Ag", "Ag", "Ag", "Ag", "Ag", "Ag"], "cell": [[5.829388, -0.0, 0.0], [2.914694, 5.048398, 0.0], [-1.457347, 0.8414, 14.279027]], "positions": [[0.0, 0.0, 0.0], [1.457347, 2.524199, 0.0], [2.914694, -0.0, 0.0], [4.372041, 2.524199, 0.0], [1.457347, 0.8414, 2.379838], [2.914694, 3.365599, 2.379838], [4.372041, 0.8414, 2.379838], [5.829388, 3.365599, 2.379838], [2.914694, 1.682799, 4.759676], [4.372041, 4.206999, 4.759676], [5.829388, 1.682799, 4.759676], [7.286735, 4.206999, 4.759676], [4.372041, 2.524199, 7.139513], [5.829388, 5.048398, 7.139513], [1.457347, 2.524199, 7.139513], [2.914694, 5.048398, 7.139513], [5.829388, 3.365599, 9.519351], [4.372041, 0.8414, 9.519351], [2.914694, 3.365599, 9.519351], [1.457347, 0.8414, 9.519351], [1.457347, 4.206999, 11.899189], [-0.0, 1.682799, 11.899189], [4.372041, 4.206999, 11.899189], [2.914694, 1.682799, 11.899189]]}, "relaxed_by_dft_angstrom": {"symbols": ["Se", "Ag", "Ag", "Ag", "Ag", "Ag", "Ag", "Ag", "Ag", "Ag", "Ag", "Ag", "Ag", "Ag", "Ag", "Ag", "Ag", "Ag", "Ag", "Ag", "Ag", "Ag", "Ag", "Ag"], "cell": [[5.829388, 0.0, 0.0], [2.914694, 5.048398, 0.0], [-1.457347, 0.8414, 14.279027]], "positions": [[0.000196, -0.000113, -0.01158], [1.457199, 2.524285, 0.002115], [2.914635, -0.000202, 0.004644], [4.372187, 2.524351, 0.004644], [1.470439, 0.850735, 2.424338], [2.913156, 3.349593, 2.424338], [4.357706, 0.849676, 2.428515], [5.829026, 3.365808, 2.402406], [2.913104, 1.683718, 4.779033], [4.370363, 4.207967, 4.769202], [5.829411, 1.681738, 4.776426], [7.287666, 4.207509, 4.776426], [4.371944, 2.525777, 7.136865], [5.827973, 5.047693, 7.136865], [1.457363, 2.52419, 7.139948], [2.916472, 5.047372, 7.144265], [5.826051, 3.367526, 9.5033], [4.371669, 0.841614, 9.5009], [2.91837, 3.365758, 9.504428], [1.459047, 0.838137, 9.504428], [1.458713, 4.18961, 11.851751], [0.015742, 1.690311, 11.851751], [4.372455, 4.20676, 11.878553], [2.900544, 1.690969, 11.856706]]}}, {"cell": "close-packed stack, one Se in layer 2 from a fault", "k_mesh": [15, 15, 5], "energy_eV": -180368.45131215453, "stress_GPa": [[0.177, -0.017, -0.0899], [-0.017, 0.1573, 0.0519], [-0.0899, 0.0519, -0.0232]], "total_site_moment_bohr_magnetons": 0.0, "start_made_by": "the ideal lattice", "start_angstrom": {"symbols": ["Ag", "Ag", "Ag", "Ag", "Se", "Ag", "Ag", "Ag", "Ag", "Ag", "Ag", "Ag", "Ag", "Ag", "Ag", "Ag", "Ag", "Ag", "Ag", "Ag", "Ag", "Ag", "Ag", "Ag"], "cell": [[5.829388, -0.0, 0.0], [2.914694, 5.048398, 0.0], [-1.457347, 0.8414, 14.279027]], "positions": [[0.0, 0.0, 0.0], [1.457347, 2.524199, 0.0], [2.914694, -0.0, 0.0], [4.372041, 2.524199, 0.0], [1.457347, 0.8414, 2.379838], [2.914694, 3.365599, 2.379838], [4.372041, 0.8414, 2.379838], [5.829388, 3.365599, 2.379838], [2.914694, 1.682799, 4.759676], [4.372041, 4.206999, 4.759676], [5.829388, 1.682799, 4.759676], [7.286735, 4.206999, 4.759676], [4.372041, 2.524199, 7.139513], [5.829388, 5.048398, 7.139513], [1.457347, 2.524199, 7.139513], [2.914694, 5.048398, 7.139513], [5.829388, 3.365599, 9.519351], [4.372041, 0.8414, 9.519351], [2.914694, 3.365599, 9.519351], [1.457347, 0.8414, 9.519351], [1.457347, 4.206999, 11.899189], [-0.0, 1.682799, 11.899189], [4.372041, 4.206999, 11.899189], [2.914694, 1.682799, 11.899189]]}, "relaxed_by_dft_angstrom": {"symbols": ["Ag", "Ag", "Ag", "Ag", "Se", "Ag", "Ag", "Ag", "Ag", "Ag", "Ag", "Ag", "Ag", "Ag", "Ag", "Ag", "Ag", "Ag", "Ag", "Ag", "Ag", "Ag", "Ag", "Ag"], "cell": [[5.829388, 0.0, 0.0], [2.914694, 5.048398, 0.0], [-1.457347, 0.8414, 14.279027]], "positions": [[-0.015339, -0.009909, -0.037867], [1.458258, 2.542438, -0.037867], [2.931854, -0.009907, -0.042528], [4.372857, 2.523728, -0.031854], [1.457531, 0.841293, 2.368906], [2.915025, 3.365408, 2.385385], [4.372004, 0.841868, 2.384969], [5.828963, 3.365397, 2.384969], [2.929503, 1.692339, 4.801514], [4.371184, 4.189404, 4.801514], [5.814601, 1.691337, 4.804527], [7.286427, 4.207176, 4.794644], [4.371036, 2.524779, 7.159892], [5.825988, 5.050361, 7.148532], [1.457139, 2.52119, 7.154715], [2.917196, 5.050083, 7.154715], [5.830314, 3.367682, 9.514617], [4.3707, 0.839556, 9.514617], [2.913253, 3.366431, 9.513834], [1.458549, 0.840706, 9.522976], [1.459362, 4.205835, 11.88395], [-0.001044, 1.683402, 11.885992], [4.369908, 4.204073, 11.880058], [2.916161, 1.68611, 11.880058]]}}, {"cell": "close-packed stack, one Se in layer 3 from a fault", "k_mesh": [15, 15, 5], "energy_eV": -180368.43206155483, "stress_GPa": [[0.1524, -0.0162, -0.0898], [-0.0162, 0.1337, 0.0518], [-0.0898, 0.0518, -0.1015]], "total_site_moment_bohr_magnetons": 0.0, "start_made_by": "the ideal lattice", "start_angstrom": {"symbols": ["Ag", "Ag", "Ag", "Ag", "Ag", "Ag", "Ag", "Ag", "Se", "Ag", "Ag", "Ag", "Ag", "Ag", "Ag", "Ag", "Ag", "Ag", "Ag", "Ag", "Ag", "Ag", "Ag", "Ag"], "cell": [[5.829388, -0.0, 0.0], [2.914694, 5.048398, 0.0], [-1.457347, 0.8414, 14.279027]], "positions": [[0.0, 0.0, 0.0], [1.457347, 2.524199, 0.0], [2.914694, -0.0, 0.0], [4.372041, 2.524199, 0.0], [1.457347, 0.8414, 2.379838], [2.914694, 3.365599, 2.379838], [4.372041, 0.8414, 2.379838], [5.829388, 3.365599, 2.379838], [2.914694, 1.682799, 4.759676], [4.372041, 4.206999, 4.759676], [5.829388, 1.682799, 4.759676], [7.286735, 4.206999, 4.759676], [4.372041, 2.524199, 7.139513], [5.829388, 5.048398, 7.139513], [1.457347, 2.524199, 7.139513], [2.914694, 5.048398, 7.139513], [5.829388, 3.365599, 9.519351], [4.372041, 0.8414, 9.519351], [2.914694, 3.365599, 9.519351], [1.457347, 0.8414, 9.519351], [1.457347, 4.206999, 11.899189], [-0.0, 1.682799, 11.899189], [4.372041, 4.206999, 11.899189], [2.914694, 1.682799, 11.899189]]}, "relaxed_by_dft_angstrom": {"symbols": ["Ag", "Ag", "Ag", "Ag", "Ag", "Ag", "Ag", "Ag", "Se", "Ag", "Ag", "Ag", "Ag", "Ag", "Ag", "Ag", "Ag", "Ag", "Ag", "Ag", "Ag", "Ag", "Ag", "Ag"], "cell": [[5.829388, 0.0, 0.0], [2.914694, 5.048398, 0.0], [-1.457347, 0.8414, 14.279027]], "positions": [[0.002244, -0.001296, -0.019118], [1.461026, 2.522075, -0.010911], [2.914142, 0.002225, -0.010678], [4.369838, 2.523564, -0.010678], [1.44147, 0.832074, 2.342317], [2.914832, 3.384012, 2.342317], [4.387913, 0.832236, 2.340312], [5.830032, 3.365227, 2.352055], [2.914159, 1.683108, 4.758928], [4.372007, 4.207018, 4.760593], [5.829608, 1.682839, 4.761805], [7.286811, 4.206788, 4.761805], [4.387213, 2.534269, 7.178443], [5.828253, 5.030224, 7.178443], [1.441963, 2.533081, 7.18436], [2.914808, 5.048333, 7.171157], [5.82705, 3.366949, 9.537102], [4.368666, 0.843349, 9.521923], [2.915719, 3.363168, 9.53235], [1.459965, 0.841728, 9.53235], [1.458212, 4.210394, 11.890468], [-0.002508, 1.680353, 11.890468], [4.37092, 4.207646, 11.903919], [2.917089, 1.681417, 11.900539]]}}], "run_times": ["r²SCAN equation of state in the DFT code (1 atoms): 14 s on 16 vCPUs (Intel Xeon).", "vibrations with the learned potential PET-OMat (108 atoms): 63 s on 16 vCPUs (Intel Xeon).", "search for sites, and vibrations, with the learned potential PET-OMat (108 atoms): 77 s on 16 vCPUs (AMD EPYC).", "r²SCAN relaxation, 4 runs (24 to 108 atoms): 33 to 506 s each on 16 vCPUs (AMD EPYC).", "r²SCAN relaxation, 4 runs (24 atoms): 87 to 422 s each on 60 vCPUs (AMD EPYC).", "search for states of lower symmetry with the learned potential PET-OMat (24 atoms): 16 s on 16 vCPUs (AMD EPYC)."]}